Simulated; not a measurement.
{"formula": "BaHBr", "space_group": "P4/nmm", "property": "orbital make-up of the electronic states", "method": {"name": "r²SCAN+rVV10, with Löwdin's projections of the states", "program": "our DFT code", "known_error": "In our tests on 61 crystals, our DFT code and VASP agreed within 0.05 eV on a centre and 1 point on a share nine times in ten, but another choice of orbitals often changes a share by 10 to 60% of itself, and typically moves a centre by 0.1 eV, or by 0.3 for an early metal's d and 0.7 for a metal's p."}, "notes": ["Our DFT code projects the states on free atoms' orbitals, made orthogonal by Löwdin's method, and our own script averages over energy, so counts and shares are approximate.", "A shell's centre is the mean energy of the middle 80% of its filled states, over all its element's atoms, and its marks are the means around their 10% and 90% points. Its count includes its share of the bonds, so a formally empty shell has one too.", "Energies are from the valence-band top, and states are counted down to −12 eV, or −17 for Ba 5p and Br 4p. A shell may have gaps between its marks, so its centre is a mean and needn't be a level. Weight in a distant band can pull a mark far out, and the centre too.", "The shares of the highest filled and the lowest empty state are means over any states that are degenerate with them. Those within 0.3 eV can differ, since a flatter band nearby can outweigh that state.", "The rest of the states lies in shells that aren't named, such as most elements' outer s, or in no orbital, as between the atoms. Most metals' empty p shells aren't projected on, so their neighbours' counts and shares take in part of that weight.", "The empty d shell of Ba is projected on for the shares, and not for the counts.", "The d shell of Ba is wide enough to take in part of the neighbours' states, so its weight in the filled states can be too high.", "These states are calculated without spin–orbit coupling, which would split Ba 5p and Br 4p.", "The remaining notes are on the crystal's structure and ground state.", "The gap in r²SCAN+rVV10 is typically 20 to 30% too narrow, by our tests."], "structure": {"origin_choice": 2, "cell": {"a": 4.52, "c": 7.32}, "sites": [["Ba", "2c", 0.25, 0.25, 0.1943], ["H", "2a", 0.75, 0.25, 0], ["Br", "2c", 0.25, 0.25, 0.6568]], "relaxed_in": "r²SCAN+rVV10", "starting_structure": "a measured one from the Crystallography Open Database"}, "values": {"filled_shells": {"Ba 5p": {"electrons_per_atom": 6.0, "centre_eV": -11.59, "lower_mark_eV": -11.9, "upper_mark_eV": -11.4}, "H 1s": {"electrons_per_atom": 1.7, "centre_eV": -0.7, "lower_mark_eV": -2.8, "upper_mark_eV": -0.4}, "Br 4p": {"electrons_per_atom": 5.8, "centre_eV": -2.3, "lower_mark_eV": -3.0, "upper_mark_eV": -1.6}}, "shares_within_0.3_eV_of_the_valence_band_top_percent": {"H 1s": 47, "Br 4p": 35, "Ba 5d": 6, "the rest": 12}, "shares_within_0.3_eV_of_the_conduction_band_bottom_percent": {"Ba 5d": 92, "Br 4p": 1, "the rest": 7}, "shares_of_the_highest_filled_state_percent": {"Br 4p": 44, "H 1s": 42, "Ba 5d": 2, "the rest": 12}, "shares_of_the_lowest_empty_state_percent": {"Ba 5d": 94, "the rest": 6}}, "ground_state": {"method": "r²SCAN+rVV10", "program": "our DFT code", "energy_above_hull_meV_per_atom": 0, "magnetic_order": "none"}, "notes_on_the_results": {"notes": ["The highest energy at which Ba 5p holds most of the states is −11.31 eV, and the next band begins 7.95 eV above that."]}, "run_times": {"this_property": ["Our DFT code, r²SCAN+rVV10 single point with density of states, 2 runs (6 atoms, 144 k-points, 1,152-point k-mesh for the density of states): 9 s each on 16 vCPUs (AMD EPYC).", "Of these, the runs added for the analysis of the shells (methods run: r²SCAN+rVV10) used 2.4 vCPU-minutes.", "Of these, the runs added for the analysis of the band edges (methods run: r²SCAN+rVV10) used 2.4 vCPU-minutes.", "A calculation may also rest on runs that weren't added for it."]}}